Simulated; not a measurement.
{"material": "amorphous Si₆₆N₃₄ at 2.445 g/cm³", "family": "covalent amorphous films", "design": {"base": "Si", "second": "N", "second_percent": 34, "third": null, "third_percent": 0, "fourth": null, "fourth_percent": 0, "packing": 92}, "nominal_atomic_percent": {"N": 34.0, "Si": 66.0}, "method": "Learned potentials (NEPs) cooled 6 melts of about 100 atoms (starting temperature 2900 to 3500 K) at 5.8 to 330 K/ps, at the design's density. Of several coolings of each, the amorphous one of lowest energy was annealed by the learned potential PET-MAD. The amorphous ones were 6 from NEP89. r²SCAN+rVV10 then relaxed each glass's atoms at 0 K. Springs hindered gas molecules from forming while it was hot, and where there is Si they also hinder any O from bonding to C or H. The density is an input. So fast a quench leaves far more dangling bonds than a real film has, and the composition may really crystallise or unmix. VASP then calculated the cells in r²SCAN+rVV10 at one k-point, without spin. A cell counts as relaxed if no force is over 0.15 eV/Å. A learned potential proposes how the ions follow a strain or a field, and directions in which it slides are pinned. That can leave one cell's modulus a fifth too high. The moduli are Voigt's averages, an upper bound. Neighbours are counted within 0.4 Å of the sum of their covalent radii but not across four-membered rings, and their means are over the atoms other than hydrogen. The mean bond length averages each kind of bond's median, and leaves out bonds to hydrogen. The formation energy is from the elements' crystals and molecules, whose runs had their own cutoff and k-meshes, with no correction. The electrons' responses are plain r²SCAN's. The spectrum is of independent electrons on a finer mesh, with the empty bands raised by HSE06's shift. The index is at 633 nm, from ε∞ in a finite field, with that spectrum's dispersion. A defect's absorption can pull a cell's index below √ε∞.", "check_against_measurements": {"summary": "Against measurements on deposited films, at their measured densities, this method's mean error, and its root-mean-square error in a change, were: Young's modulus 15% high and 31% (9 cases, and 4 with no value); index 31% high and 76% (10 cases, and 7 with no value); dielectric constant κ 4% low and 23% (13 cases, and 1 with no value). Over amorphous materials of all sorts, they were 1% high and 2% for 50 bond lengths, and 1% high and 13% for 53 coordination numbers. The index did no better than predicting no change. No formation energy or thermal conductivity was compared.", "properties": {"Young's modulus": {"bar": "missed, with an error in a change of 31%, against a bar of 22% and 143% for predicting no change", "least_change_taken_as_resolved": "37%"}, "dielectric constant κ": {"bar": "missed, with an error in a change of 23%, against a bar of 15% and 40% for predicting no change", "least_change_taken_as_resolved": "27%"}, "mean bond length": {"bar": "missed, with an error in a change of 2.7% among films, against a bar of 2% and 22% for predicting no change", "least_change_taken_as_resolved": "4%"}, "mean coordination number": {"bar": "missed, with an error in a change of 13% (15% among films), against a bar of 10% and 69% for predicting no change", "least_change_taken_as_resolved": "17%"}}, "failed": {"refractive index": "an error in a change of 76%, against a bar of 3.5% and 18% for predicting no change"}}, "caution": "Some of these results are doubtful; see the notes after them.", "density_g_per_cm3": {"mean": 2.445, "standard_error": 0.0, "cells": 6}, "youngs_modulus_gpa": {"mean": 150.761, "standard_error": 2.493, "cells": 6}, "refractive_index": {"mean": 3.186, "standard_error": 0.068, "cells": 2}, "static_dielectric_constant": {"mean": 12.222, "standard_error": 0.612, "cells": 2}, "mean_coordination": {"mean": 3.63, "standard_error": 0.01, "cells": 6}, "mean_bond_length_angstrom": {"mean": 2.036, "standard_error": 0.001, "cells": 6}, "formation_energy_ev_per_atom": {"mean": -0.446, "standard_error": 0.01, "cells": 6}, "pressure_gpa": {"mean": -3.729, "standard_error": 0.402, "cells": 6}, "reuss_lower_bound_on_youngs_modulus_gpa": 147.75, "neighbours": {"N": {"Si": {"number": 3.015, "median_distance_angstrom": 1.757}}, "Si": {"N": {"number": 1.553, "median_distance_angstrom": 1.757}, "Si": {"number": 2.394, "median_distance_angstrom": 2.398}}}, "notes_on_the_results": {"remarks": ["Cell 1 gave no response to a field. Its gap in r²SCAN is under 0.25 eV, which is too narrow for a finite field.", "Cell 2 gave no response to a field. The electrons didn't reach self-consistency.", "Cell 3's response to a field is kept, but is doubtful. Its gap in r²SCAN is under 0.25 eV on the spectrum's finer mesh, and defect levels often inflate such a cell's ε∞, which here is 9.4.", "Where a cell's gap on that mesh is over 0.25 eV, ε∞ is 8.6.", "HSE06's highest filled and lowest empty levels at Γ, which may be a defect's, lie 0.53, 1.07, 0.58, 0.97 eV apart in the cells. It puts the six levels on each side of the gap 0.45 eV further apart, on average, than r²SCAN does.", "The cells' own indices are 3.119, 3.254.", "These cells' mean spectrum absorbs at the index's wavelength (α is about 90,000 cm⁻¹), so that figure is the real part."]}, "run_times": ["melt and quenches on learned NEPs in LAMMPS, and an anneal on PET-MAD-S 1.6, 6 runs (100 atoms): 4,116 to 6,666 s each on 4 vCPUs (AMD EPYC).", "r²SCAN+rVV10 relaxation in VASP, 6 runs (100 atoms): 488 to 1,319 s each on 16 vCPUs (AMD EPYC, Intel Xeon).", "r²SCAN response to a field in VASP, with no result, 2 runs: 90 to 6,215 s each on 16 vCPUs (AMD EPYC, Intel Xeon).", "r²SCAN+rVV10 elastic constants in VASP, 6 runs (100 atoms): 1,020 to 1,833 s each on 16 vCPUs (AMD EPYC, Intel Xeon).", "HSE06 levels in VASP, 4 runs (100 atoms): 106 to 225 s each on 16 vCPUs (AMD EPYC, Intel Xeon).", "r²SCAN optical spectrum in VASP, 4 runs (100 atoms): 484 to 1,356 s each on 16 vCPUs (AMD EPYC, Intel Xeon).", "r²SCAN response to a field in VASP, 2 runs (100 atoms): 1,411 to 1,719 s each on 16 vCPUs (AMD EPYC, Intel Xeon).", "r²SCAN+rVV10 force constants in VASP, 2 runs (100 atoms): 557 to 748 s each on 16 vCPUs (AMD EPYC)."]}